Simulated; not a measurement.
{"formula": "Y3GeTe2", "space_group": "Immm", "property": "orbital make-up of the electronic states", "method": {"name": "r²SCAN+rVV10, with Löwdin's projections of the states", "program": "our DFT code", "known_error": "In our tests on 61 crystals, our DFT code and VASP agreed within 0.05 eV on a centre and 1 point on a share nine times in ten, but another choice of orbitals often changes a share by 10 to 60% of itself, and typically moves a centre by 0.1 eV, or by 0.3 for an early metal's d and 0.7 for a metal's p."}, "notes": ["Our DFT code projects the states on free atoms' orbitals, made orthogonal by Löwdin's method, and our own script averages over energy, so counts and shares are approximate.", "A shell's centre is the mean energy of the middle 80% of its filled states, over all its element's atoms, and its marks are the means around their 10% and 90% points. Its count includes its share of the bonds, so a formally empty shell has one too.", "Energies are from the Fermi level, and states are counted down to −17 eV. A shell may have gaps between its marks, so its centre is a mean and needn't be a level. Weight in a distant band can pull a mark far out, and the centre too.", "Densities of states are of both spins, and are converged to about 5%, except beside narrow peaks and in dips. Those at the Fermi level are averaged over about 0.1 eV, so beside a steep edge they take in its tail.", "The rest of the states lies in shells that aren't named, such as most elements' outer s, or in no orbital, as between the atoms. Most metals' empty p shells aren't projected on, so their neighbours' counts and shares take in part of that weight.", "The d shell of Y is wide enough to take in part of the neighbours' states, so its weight in the filled states and at the Fermi level can be too high.", "These states are calculated without spin–orbit coupling, which would split Te 5p."], "values": {"filled_shells": {"Y 4d": {"electrons_per_atom": 2.1, "centre_eV": null, "lower_mark_eV": null, "upper_mark_eV": -0.7}, "Ge 4s": {"electrons_per_atom": 1.4, "centre_eV": -8.47, "lower_mark_eV": -8.7, "upper_mark_eV": -7.5}, "Ge 4p": {"electrons_per_atom": 3.3, "centre_eV": -2.01, "lower_mark_eV": -3.5, "upper_mark_eV": -1.4}, "Te 5s": {"electrons_per_atom": 1.6, "centre_eV": -12.6, "lower_mark_eV": -13.0, "upper_mark_eV": -12.2}, "Te 5p": {"electrons_per_atom": 4.5, "centre_eV": -4.27, "lower_mark_eV": -5.4, "upper_mark_eV": -3.0}}, "states_at_the_fermi_level_per_eV_per_atom": 0.32, "mean_states_per_eV_per_atom_in_ranges_from_the_fermi_level": {"−1.5 to 0 eV": 0.19, "−0.3 to 0 eV": 0.26, "0 to 0.3 eV": 0.37, "0 to 1.5 eV": 0.56}, "shares_at_the_fermi_level_percent": {"Y 4d": 83, "Te 5p": 7, "Ge 4p": 5, "the rest": 5}, "states_at_the_fermi_level_per_eV_per_atom_of_its_element": {"Y 4d": 0.53, "Ge 4s": 0.003, "Ge 4p": 0.098, "Te 5s": 0.003, "Te 5p": 0.063}}, "structure": {"cell": {"a": 4.26, "b": 6.032, "c": 13.017}, "sites": [["Y", "2a", 0, 0, 0], ["Y", "4i", 0, 0, 0.3536], ["Ge", "2d", 0.5, 0, 0.5], ["Te", "4j", 0.5, 0, 0.1731]], "relaxed_in": "r²SCAN+rVV10", "starting_structure": "a calculated one, made by putting other elements into a structure from the Materials Project or the Crystallography Open Database and relaxing it with the learned potential PET-OMat"}, "ground_state": {"method": "r²SCAN+rVV10", "program": "our DFT code", "energy_above_hull_meV_per_atom": 15, "magnetic_order": "none"}, "notes_on_the_results": {"notes": ["Part of Y 4d lies far down, among the s bands, which pull its lower mark down to −8.5 eV, and can pull its centre too, which comes out at −3.17 eV, so neither is given as a value.", "Within 1.5 eV of the Fermi level the density of states, per eV and atom and averaged over about 0.1 eV, is highest (1.01) at the upper end of that range. Within 1.5 eV of the Fermi level it is lowest (0.081) at −1.00 eV.", "The remaining notes are on the crystal's structure and ground state.", "The crystal lies 15 meV per atom above another structure of this formula, one built by analogy with a form of Ce₃GeTe₂, in space group C2/m."]}, "run_times": {"this_property": ["Our DFT code, r²SCAN+rVV10 single point with density of states (6 atoms, 9×9×9 k-mesh, 16×16×16 k-mesh for the density of states): 31 s on 16 vCPUs (AMD EPYC)."]}}